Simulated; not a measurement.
{"formula": "Ca2Ag2BiSb", "space_group": "Pm", "property": "Bader charges", "method": {"name": "r²SCAN+rVV10, with Bader's analysis of the density", "program": "our DFT code", "known_error": "In our tests on over 100 crystals, our DFT code's and VASP's mean charges of an element differed by 0.01 e in the median, and by about 0.3 e at most, in perchlorates, where our DFT code's match a calculation with all the electrons."}, "notes": ["A Bader charge is not an oxidation state: in a salt it's usually smaller, and in an alloy it also counts how the atoms share the space.", "Our own script averages the atoms' charges, and gives any maximum of the density on a bond between two like atoms of a non-metal or metalloid to those atoms.", "Electrons between the atoms, as in an electride, count as an atom's unless the density has a maximum there.", "The values leave out spin–orbit coupling."], "caution": "The crystal's structure or ground state is in some doubt; see the notes after the results.", "structure": {"cell": {"a": 11.813, "b": 4.823, "c": 11.813, "beta": 109.46}, "sites": [["Ca", "1a", 0, 0, 0], ["Ca", "1a", 0.2461, 0, 0.7433], ["Ca", "1a", 0.4956, 0, 0.4958], ["Ca", "1a", 0.7438, 0, 0.2469], ["Ca", "1b", 0.1212, 0.5, 0.3713], ["Ca", "1b", 0.3733, 0.5, 0.1211], ["Ca", "1b", 0.6187, 0.5, 0.8687], ["Ca", "1b", 0.8722, 0.5, 0.6248], ["Ag", "1a", 0.0015, 0, 0.7524], ["Ag", "1a", 0.2491, 0, 0.4944], ["Ag", "1a", 0.4952, 0, 0.2498], ["Ag", "1a", 0.7467, 0, 0.9963], ["Ag", "1b", 0.1273, 0.5, 0.1229], ["Ag", "1b", 0.3659, 0.5, 0.8663], ["Ag", "1b", 0.6173, 0.5, 0.6166], ["Ag", "1b", 0.8667, 0.5, 0.3727], ["Bi", "1a", 0.4951, 0, 0.9955], ["Bi", "1a", 0.7463, 0, 0.7459], ["Bi", "1a", 0.9963, 0, 0.4974], ["Bi", "1b", 0.8723, 0.5, 0.1222], ["Sb", "1a", 0.2475, 0, 0.2468], ["Sb", "1b", 0.1222, 0.5, 0.8729], ["Sb", "1b", 0.3704, 0.5, 0.6196], ["Sb", "1b", 0.62, 0.5, 0.3712]], "relaxed_in": "r²SCAN+rVV10", "starting_structure": "a calculated one from the Open Quantum Materials Database"}, "values": {"mean_charges_e": {"Ca": 1.41, "Ag": -0.55, "Bi": -0.84, "Sb": -0.88}, "mean_basin_volumes_Å3": {"Ca": 14.5, "Ag": 24.8, "Bi": 40.9, "Sb": 39.3}}, "ground_state": {"method": "r²SCAN+rVV10", "program": "our DFT code", "energy_above_hull_meV_per_atom": 51, "magnetic_order": "none"}, "notes_on_the_results": {"notes": ["The remaining notes are on the crystal's structure and ground state.", "The ground state's bands, in r²SCAN+rVV10, touch or overlap only slightly, and that functional can close a real gap.", "Spin–orbit coupling takes the ground state's density of states at the Fermi level from 0.00 to 0.02 per eV per atom."]}, "run_times": {"this_property": ["Our DFT code, r²SCAN+rVV10 single point with Bader charges (24 atoms, 144 k-points): 64 s on 16 vCPUs (AMD EPYC)."]}}